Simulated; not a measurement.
{"formula": "MoO3", "space_group": "Pna2_1", "property": "second-order optical susceptibility", "method": {"name": "r²SCAN perturbation theory to third order, for the electrons at low frequency with the ions held", "program": "The DFT code, with our own scripts for the figures over directions", "known_error": "In our tests on 17 crystals with gaps over 1.5 eV in r²SCAN, a main entry was typically 15% from the one measured with infrared light and at worst 3 times it, in NaNO₂, and small entries were far rougher."}, "notes": ["The response has local fields but no excitons, and keeps r²SCAN's own gap, which is about 2.3 eV on its k-mesh, though a mesh can miss the band edges.", "d is half of χ⁽²⁾, in Voigt's notation with x, y and z along a, b and c. Symmetry, and Kleinman's at low frequency, gives the entries that aren't listed, and all change sign in the inverted crystal.", "A powder's d is Kurtz and Perry's root mean square over orientations, which ignores phase matching. The largest d is a size, without its sign.", "The remaining notes are on the crystal's structure and ground state.", "The gap in r²SCAN is typically 20 to 30% too narrow, by our tests."], "values": {"powder_d_pm_per_V": 4.68, "largest_d_with_pump_and_harmonic_polarised_alike_pm_per_V": 11.4, "light_polarised_for_that_d": "along c", "d_pm_per_V": {"d33": -11.4, "d32": 2.08, "d31": 0.61}, "refractive_indices_for_light_polarised": {"along a": 2.087, "along b": 2.219, "along c": 2.573}, "miller_ratio_pm_per_V": 0.059}, "measured": ["Measured on MoO3 (Pnma): refractive index 2.3."], "structure": {"cell": {"a": 5.587, "b": 5.423, "c": 7.164}, "sites": [["Mo", "4a", 0.0834, 0.006, 0], ["O", "4a", 0.0083, 0.9309, 0.2479], ["O", "4a", 0.1987, 0.2867, 0.4594], ["O", "4a", 0.2512, 0.7711, 0.5362]], "relaxed_in": "r²SCAN", "starting_structure": "a calculated one from the Alexandria database"}, "ground_state": {"method": "r²SCAN", "program": "dft", "energy_above_hull_meV_per_atom": 0, "magnetic_order": "none"}, "notes_on_the_results": {"notes": ["Miller's ratio is the powder's d over the cube of the mean linear susceptibility. The run bounds its own numerical error at 0.01 pm/V in an entry of d."]}, "run_times": {"this_property": ["r²SCAN DFPT Raman tensors and χ⁽²⁾ with their ground state (16 atoms, 80 k-points, 100-point k-mesh for the density and further k-points of its own for the field's response): 2.8 min on 16 vCPUs (AMD EPYC)."]}}